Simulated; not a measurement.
{"formula": "InSb2Se", "space_group": "R3m", "property": "plasma frequency and Fermi velocity", "method": {"name": "r²SCAN+rVV10", "program": "The DFT code and BoltzTraP2 26.3.1", "known_error": "In our tests on 28 metals, its plasma frequencies missed the measured ones by 13% in the median and were mostly too high, most of all in the magnets Fe and FeSn, at 1.7 and 2.6 times the measured."}, "notes": ["BoltzTraP2 interpolated the bands from 213 irreducible k-points. The sums over the Fermi surface are at 300 K, without spin–orbit coupling. The plasma frequency is Drude's, unscreened. All electrons are taken to have one mean free path λ, which isn't calculated. Correlations that make electrons heavier are left out."], "structure": {"cell": {"a": 4.101, "c": 23.565}, "sites": [["In", "3a", 0, 0, 0], ["Sb", "3a", 0, 0, 0.2374], ["Sb", "3a", 0, 0, 0.5008], ["Se", "3a", 0, 0, 0.7233]], "relaxed_in": "r²SCAN+rVV10", "starting_structure": "a calculated one from the Alexandria database"}, "values": {"plasma_frequency_eV": 3.88, "rms_fermi_velocity_1e5_m_per_s": 6.35, "resistivity_times_mean_free_path_1e-16_ohm_m2": 22.2, "lowest_plasma_frequency_eV": 3.64, "highest_plasma_frequency_eV": 3.99, "resistivity_times_mean_free_path_along_best_axis_1e-16_ohm_m2": 21.4, "resistivity_times_mean_free_path_along_worst_axis_1e-16_ohm_m2": 24.0}, "ground_state": {"method": "r²SCAN+rVV10", "program": "dft", "energy_above_hull_meV_per_atom": 80, "magnetic_order": "none"}, "notes_on_the_results": {"notes": ["The plasma frequency is 3.99 eV in the ab plane and 3.64 along c, with a root mean square of 3.88. On their own k-mesh, these sums have 0.41 states per eV and atom at the Fermi level.", "The resistivity times λ is 21.4 × 10⁻¹⁶ Ω m² in the ab plane and 24.0 along c, with a harmonic mean of 22.2."]}, "run_times": {"this_property": ["r²SCAN+rVV10 single point with band energies, 2 runs (4 atoms, 400 k-points): 14 s (bands at 80 k-points) and 22 s (bands at 213 k-points) on 4 vCPUs (AMD EPYC).", "r²SCAN+rVV10 single point with band energies (4 atoms, 400 k-points, bands at 320 k-points): 9 s on 16 vCPUs (AMD EPYC).", "BoltzTraP2, band interpolation and Boltzmann transport, 2 runs (4 atoms, 2 bands): 7 s (80 irreducible k-points) and 7 s (213 irreducible k-points) on 4 vCPUs (AMD EPYC).", "Together these used 5.7 vCPU-minutes."]}}